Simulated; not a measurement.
{"formula": "Ba3Fe2InO8", "space_group": "P-3m1", "property": "relaxed structure and formation energy", "method": {"name": "r²SCAN+U (U = 2.5 eV on Fe)", "program": "dft", "known_error": "On oxides and halides with a U in our tests, it missed measured formation enthalpies by 0.03 eV per atom and volumes by 1% on average. Its competing phases and elements may have used any of our builds. Put on one zero, their energies agreed within 0.13 meV per atom in nine of ten, but about one magnetic run in fifty ended in another state."}, "notes": ["A learned potential took the relaxation's first steps, and DFT finished it. No distortion of lower symmetry was looked for, except any that an order of spins or orbitals brings, so the crystal may be unstable against one.", "The hull is built from a list of measured and predicted phases of these elements, in the same method. Most of those were relaxed by a learned potential and then loosely by DFT, which in a few left the potential's cell as it was.", "The energies of the metals with a U, and of O₂, F₂ and Cl₂, each have a shift that is fitted to measured formation enthalpies.", "A label such as Ba1 counts that element's sites, in the structure's order.", "The formation energy is relative to bcc Ba, Fe's fitted energy, tetragonal In and O₂'s fitted energy.", "Our list of phases has no other structure of this formula, so none was compared.", "Its gap is called direct or indirect in the zone of the magnetic cell, which is twice as large as the crystal's primitive cell and folds its bands.", "In our tests on oxides, the gap in r²SCAN with a U missed measured ones by 0.5 eV on average, and was about as often too wide as too narrow.", "r²SCAN+U can choose the wrong magnetic order, or give one to a crystal that really has none."], "caution": "Some of these results are doubtful; see the notes after them.", "values": {"formation_energy_eV_per_atom": -2.269, "energy_above_hull_meV_per_atom": 74, "band_gap_eV": 0.09, "gap_is_direct": false, "least_direct_gap_eV": 0.11, "density_g_per_cm3": 5.73, "volume_Å3_per_atom": 15.87, "magnetic_order": "antiferromagnetic", "kind_of_order_is_decided_in_this_method": true, "net_moment_μB_per_formula_unit": 0.0, "dimensions_of_bonding": 3, "is_polar": false, "nearest_neighbours_Å": {"Fe–O": 1.76, "In–O": 2.15, "Ba–O": 2.44}, "neighbours": {"Ba1": "12 O (6 at 2.94 and 6 at 3.39 Å)", "Ba2": "10 O (1 at 2.44, 6 at 2.94 and 3 at 3.01 Å)", "Fe": "4 O (1 at 1.76 and 3 at 1.86 Å) [FeO₄ tetrahedron, angles 104 to 115°]", "In": "6 O at 2.15 Å [InO₆ octahedron, angles 86 to 94°]", "O1": "1 Fe at 1.76 Å and 4 Ba (1 at 2.44 and 3 at 3.39 Å)", "O2": "1 Fe at 1.86 Å, 1 In at 2.15 Å (Fe–O–In 166°) and 4 Ba (3 at 2.94 and 1 at 3.01 Å)"}, "shortest_distances_of_other_pairs_Å": {"Ba–Fe": 3.26, "Ba–In": 3.58, "Fe–In": 3.98}, "lowest_mixture_of_other_formulas": [{"formula": "Ba2FeInO5", "space_group": "Ima2", "share_of_atoms": 0.643, "formation_energy_eV_per_atom": -2.417, "structure_is_by_analogy": true}, {"formula": "BaFeO3", "space_group": "R3m", "share_of_atoms": 0.357, "formation_energy_eV_per_atom": -2.208}], "energy_above_that_mixture_meV_per_atom": 74}, "structure": {"cell": {"a": 5.861, "c": 7.47}, "sites": [["Ba", "1a", 0, 0, 0], ["Ba", "2d", "1/3", "2/3", 0.3448], ["Fe", "2d", "1/3", "2/3", 0.7815], ["In", "1b", 0, 0, 0.5], ["O", "2d", "1/3", "2/3", 0.0176], ["O", "6i", 0.1666, 0.8334, 0.6782]], "relaxed_in": "r²SCAN+U (U = 2.5 eV on Fe)", "before_relaxation": {"source": "a calculated one from the Alexandria database", "space_group": "P-3m1", "cell": {"a": 5.939, "c": 7.59}, "sites": [["Ba", "1a", 0, 0, 0], ["Ba", "2d", "1/3", "2/3", 0.3452], ["Fe", "2d", "1/3", "2/3", 0.781], ["In", "1b", 0, 0, 0.5], ["O", "2d", "1/3", "2/3", 0.0176], ["O", "6i", 0.1665, 0.8335, 0.6775]]}}, "notes_on_the_results": {"notes": ["Through its 12 O, Ba1 shares faces with 6 Ba and 2 In, edges with 6 Ba and 6 Fe, and corners with 6 Ba. Through its 10 O, Ba2 shares faces with 6 Ba, 1 Fe and 3 In, edges with 3 Fe, and corners with 9 Ba and 1 Fe. Through its 4 O, Fe shares a face with 1 Ba, edges with 6 Ba, and corners with 1 Ba and 3 In. Through its 6 O, In shares faces with 8 Ba, and corners with 6 Fe.", "In its magnetic order, a distortion strains the crystal by up to 1.1% and shifts atoms by up to 0.07 Å, which is averaged out in the structure that is given.", "Occupations of the d shells' natural orbitals, out of 1 for each spin, with U = 2.5 eV on Fe: Fe, majority 1.00 × 2, 0.99, 0.96, 0.92 and minority 0.26, 0.25, 0.24, 0.16, 0.15.", "The electrons with a U may settle in several states, and this is the lowest that a search found in this cell."]}, "run_times": {"relaxation_and_ground_state": ["The learned potential PET-OMat, first guess at the structure, which DFT may not use (14 atoms): 12 s on 4 vCPUs (AMD EPYC).", "r²SCAN+U single point, 11 runs: from 9 s (14 atoms, 48 k-points, spin-polarised) to 25 s (14 atoms, 144 k-points, spin-polarised, light settings) on 4 vCPUs (AMD EPYC), summing to 2.8 min.", "r²SCAN+U single point, 18 runs (spin-polarised): from 10 s (28 atoms, 72 k-points, light settings) to 79 s (28 atoms, 288 k-points) on 16 vCPUs (AMD EPYC), summing to 7.2 min.", "r²SCAN+U search for the lowest filling of the orbitals, 3 runs (spin-polarised, light settings): from 10 s (14 atoms, 18 k-points) to 15 s (28 atoms, 8 k-points) on 4 vCPUs (AMD EPYC), summing to 37 s.", "r²SCAN+U relaxation, 5 runs (spin-polarised): from 24 s (14 atoms, 240 k-points, 6 steps) to 63 s (28 atoms, 90 k-points, 6 steps) on 16 vCPUs (AMD EPYC), summing to 3.1 min.", "r²SCAN+U single point with band energies, 2 runs (28 atoms, 288 k-points, spin-polarised): 75 s (bands at 30 k-points) and 1.7 min (bands at 165 k-points) on 16 vCPUs (AMD EPYC).", "Together these used 3.8 vCPU-hours."]}}